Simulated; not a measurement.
{"formula": "B2O3", "space_group": "Cmc2_1", "property": "point defect", "of": {"defect": "interstitial H"}, "method": {"name": "HSE06 supercell at one k-point, with the atoms held where r²SCAN left them after a search in PBEsol, and corrected for its size", "program": "VASP 6.6.1, with our DFT code for the band gap and the permittivities, and pydefect 0.10.1 for the correction", "known_error": "Hydrogen's levels were 0.09 eV from measured ones on average in eight semiconductors, though in wide gaps it came out deep where a shallow state is also seen."}, "notes": ["Charges from +1 to −1 were calculated, in a supercell of 120 atoms whose images lie 10.0 Å apart. There, at one mean-value k-point, away from Γ, VASP relaxed 13 defect structures with PBEsol, and then, with r²SCAN, the best at each charge that the defect held. A relaxation stops, often at its first step in the second functional, once it is predicted to gain under 4 meV more in the first or 8 meV in the second, and that gain is counted. One that runs out of steps may have up to 50 meV left. The size correction (after Kumagai and Oba) uses a static permittivity of 6.1 to 6.3 by axis.", "Only its likeliest places were calculated, so a lower one may have been missed. Only the nearest neighbours are listed, so longer bonds may be left out.", "The remaining notes are on the crystal's structure and ground state.", "The measured crystal that matches it was made under high pressure, and may be only metastable at normal pressure.", "A real form can lie above another if it is made at high pressure or temperature. DFT can also misrank two forms, as r²SCAN puts rutile above anatase, and hcp Co above bcc.", "The gap in r²SCAN is typically 20 to 30% too narrow, by our tests."], "caution": "Some of these results are doubtful; see the notes after them.", "structure": {"cell": {"a": 7.809, "b": 4.617, "c": 4.132}, "sites": [["B", "8b", 0.1651, 0.1591, 0], ["O", "4a", 0, 0.2453, 0.9325], ["O", "8b", 0.2091, 0.1304, 0.3505]], "relaxed_in": "r²SCAN", "starting_structure": "a measured one from the Crystallography Open Database"}, "values": {"host_band_gap_eV": 10.64, "stable_charges": [1, -1], "transition_levels": [{"charges": "+1/-1", "above_valence_band_eV": 5.3, "below_conduction_band_eV": 5.33}]}, "ground_state": {"method": "r²SCAN", "program": "our DFT code", "energy_above_hull_meV_per_atom": 11, "magnetic_order": "none"}, "notes_on_the_results": {"notes": ["VASP then ran HSE06 on three of the defect's structures and on the perfect cell, with the atoms held. Those are the states that were stable in r²SCAN or might become so, and the hybrid hasn't tested any other charge. The valence-band top is the perfect cell's highest level, moved by r²SCAN's step from its k-point to the true top, and the gap of 10.6 eV is HSE06's by our DFT code.", "As the Fermi level rises through the gap, the defect's charge goes from +1 to −1. (+1/−1) lies 5.30 eV above the valence-band top and 5.33 eV below the conduction-band bottom. It takes more than one electron at once (negative U), and there the charge 0 lies 1.63 eV higher.", "Counting from the valence-band top, the study from r²SCAN's energies, in the same gap, has (+1/−1) at 5.30 eV.", "At a charge of +1, it has 1 O at 1.01 Å. At a charge of −1, it has 1 B at 1.15 Å, and one B atom has moved 0.8 Å towards it.", "HSE06 often makes so wide a gap too narrow, by a few tenths of an eV or, in the widest, by over 2 eV, so levels may lie further from one edge or both than is given, and one just inside the true gap may be missed.", "The remaining notes are on the crystal's structure and ground state.", "The crystal lies 11 meV per atom above another structure of this formula, a measured one (COD 1510796) in space group P3_121."]}, "run_times": {"this_property": ["Our DFT code, r²SCAN single point (10 atoms, 120 k-points): 6 s on 4 vCPUs (AMD EPYC).", "Our DFT code, HSE06 single point with band energies (10 atoms, 64 k-points, bands at 4 k-points): 16 s on 16 vCPUs (AMD EPYC).", "Our DFT code, r²SCAN single point with band energies (10 atoms, 7×7×7 k-mesh, bands at 4 k-points): 8 s on 4 vCPUs (AMD EPYC).", "Our DFT code, r²SCAN DFPT Γ-point phonons, permittivity and Born charges with their ground state (10 atoms, 120 k-points, further k-points of its own for the field's response): 11 s on 16 vCPUs (AMD EPYC).", "pydefect, finite-size charge corrections, 15 runs: 2 to 3 s each on 4 vCPUs, summing to 38 s.", "Its runs, timed or not, include those on the perfect crystal, and the semilocal search for the defect's structures."]}}